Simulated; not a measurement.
{"formula": "Sr2MgPd4P3", "space_group": "P-4m2", "property": "Bader charges", "method": {"name": "r²SCAN, with Bader's analysis of the density", "program": "our DFT code", "known_error": "In our tests on over 100 crystals, our DFT code's and VASP's mean charges of an element differed by 0.01 e in the median, and by about 0.3 e at most, in perchlorates, where our DFT code's match a calculation with all the electrons."}, "notes": ["Sites are numbered by element in the order of the structure's list, and are given only where an element's atoms differ by 0.05 e or more.", "A Bader charge is not an oxidation state: in a salt it's usually smaller, and in an alloy it also counts how the atoms share the space.", "Our own script averages the atoms' charges, and gives any maximum of the density on a bond between two like atoms of a non-metal or metalloid to those atoms.", "Electrons between the atoms, as in an electride, count as an atom's unless the density has a maximum there."], "structure": {"cell": {"a": 4.226, "c": 10.388}, "sites": [["Sr", "2g", 0, 0.5, 0.261], ["Mg", "1a", 0, 0, 0], ["Pd", "1c", 0.5, 0.5, 0.5], ["Pd", "1d", 0, 0, 0.5], ["Pd", "2g", 0, 0.5, 0.8583], ["P", "1b", 0.5, 0.5, 0], ["P", "2g", 0, 0.5, 0.6277]], "relaxed_in": "r²SCAN", "starting_structure": "a calculated one from the Alexandria database"}, "values": {"mean_charges_e": {"Sr": 1.39, "Mg": 1.54, "Pd": -0.58, "P": -0.67}, "charges_of_unlike_sites_e": {"Pd1": -0.22, "Pd2": -0.22, "Pd3": -0.94, "P1": -0.93, "P2": -0.54}, "mean_basin_volumes_Å3": {"Sr": 17.4, "Mg": 6.3, "Pd": 21.0, "P": 20.1}}, "ground_state": {"method": "r²SCAN", "program": "our DFT code", "energy_above_hull_meV_per_atom": 109, "magnetic_order": "none"}, "run_times": {"this_property": ["Our DFT code, r²SCAN single point with Bader charges (10 atoms, 486 k-points): 46 s on 4 vCPUs (Intel Xeon)."]}}